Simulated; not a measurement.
{"material": "amorphous Hf₆₅Ta₃₅ oxide", "nominal_atomic_percent": {"Hf": 20.47, "O": 68.5, "Ta": 11.02}, "how_its_cells_were_made": "The learned potential PET-MAD-S 1.6 cooled 6 melts of about 100 atoms (starting temperature 4400 to 4500 K) at 96 to 99 K/ps, with its pressure corrected to DFT's, to 45% of their starting temperature, and then to 300 K in a few ps. VASP, in r²SCAN+rVV10 without spin, then relaxed each glass's atoms and volume at 0 K. Springs kept the hot anions from pairing. So fast a quench leaves more disorder than a real glass has, and the composition may really crystallise or unmix.", "cell": "Number 4 of 6. One cell's values scatter about the glass's.", "atoms_in_the_cell": {"Hf": 21, "O": 67, "Ta": 10}, "structure": {"method": "A learned potential's quench, last relaxed in r²SCAN+rVV10 by our DFT code.", "cubic_cell_side_angstrom": 10.833, "positions_angstrom": {"Hf": [[6.01, 1.46, 6.4], [4.7, 10.15, 3.67], [10.36, 5.3, 7.21], [3.53, 7.39, 0.39], [10.12, 3.24, 4.06], [0.67, 6.02, 10.19], [3.0, 0.61, 1.09], [7.27, 9.24, 6.9], [4.55, 10.45, 8.81], [7.47, 4.03, 8.86], [9.44, 0.94, 2.11], [1.17, 0.5, 4.17], [0.65, 8.77, 1.36], [6.27, 9.8, 0.69], [9.86, 6.03, 2.52], [2.01, 3.9, 1.47], [8.19, 7.42, 9.59], [0.24, 2.31, 9.84], [6.74, 6.53, 2.04], [2.51, 7.49, 7.93], [4.33, 4.42, 4.26]], "O": [[0.51, 4.1, 5.79], [5.69, 10.35, 7.18], [7.81, 0.31, 6.2], [2.47, 3.0, 8.56], [3.19, 6.03, 3.98], [0.91, 9.45, 4.79], [4.65, 9.12, 10.52], [9.81, 1.24, 0.18], [6.32, 8.96, 5.1], [3.54, 8.82, 4.55], [8.87, 8.9, 5.44], [8.18, 10.66, 3.28], [6.14, 8.78, 2.61], [4.04, 6.73, 6.78], [6.61, 10.7, 9.63], [7.5, 2.22, 7.76], [8.98, 5.07, 4.25], [8.23, 5.48, 1.42], [3.21, 9.32, 8.03], [0.41, 7.44, 3.24], [1.81, 7.69, 10.03], [2.58, 8.14, 2.12], [2.24, 5.76, 0.78], [6.94, 5.86, 9.45], [0.97, 0.49, 9.18], [8.43, 4.66, 7.18], [0.6, 8.56, 7.96], [6.54, 5.94, 6.35], [4.03, 6.68, 9.28], [7.39, 8.08, 0.45], [6.23, 5.32, 3.72], [8.41, 7.46, 3.07], [8.52, 2.9, 5.52], [5.27, 0.8, 4.71], [3.69, 3.69, 0.08], [3.4, 3.45, 2.89], [4.92, 0.04, 1.76], [4.6, 1.6, 7.82], [7.63, 0.55, 0.95], [6.36, 2.62, 10.04], [1.57, 7.42, 5.96], [8.81, 8.83, 8.26], [1.27, 5.68, 8.21], [5.3, 4.29, 8.32], [10.32, 1.4, 5.13], [4.01, 1.09, 10.18], [1.98, 9.99, 0.5], [2.86, 0.28, 3.15], [6.45, 7.91, 8.25], [10.46, 6.97, 0.82], [10.81, 10.24, 2.51], [8.78, 2.63, 2.78], [10.7, 2.63, 7.75], [0.45, 1.91, 2.93], [10.14, 9.26, 10.58], [9.12, 0.61, 8.7], [10.35, 10.49, 6.87], [2.03, 1.45, 5.8], [3.28, 3.92, 5.92], [5.92, 3.39, 5.4], [0.53, 4.1, 10.68], [5.02, 6.4, 1.17], [8.92, 3.1, 9.81], [9.68, 6.09, 9.12], [1.7, 2.05, 0.6], [9.95, 6.87, 6.24], [0.36, 4.52, 2.72]], "Ta": [[1.88, 3.03, 6.71], [2.23, 7.59, 4.08], [4.3, 2.9, 9.41], [7.41, 4.61, 5.33], [7.88, 1.35, 10.06], [7.75, 9.02, 3.88], [5.38, 6.27, 7.96], [10.55, 10.01, 8.93], [10.72, 8.63, 6.15], [9.26, 1.45, 6.75]]}}, "density": {"method": "The volume that VASP's r²SCAN+rVV10 gave after the learned potential's quench.", "known_error": "It was 4% from the measured density (root mean square) in 45 oxide glasses and dense films.", "g_per_cm3": 8.66}, "thermal_conductivity": {"method": "Calculated by the harmonic theory of Allen and Feldman, in r²SCAN+rVV10 without spin, by our plane-wave PAW DFT code. That relaxed the cell's atoms again at its volume, to 0.003 eV/Å, and found its force constants by perturbation theory, at 500 eV and Γ. They were interpolated to 4×4×4 wavevectors, with the long-ranged forces of the Born charges. A mode's diffusivity sums its couplings to the others by the heat flux, and we gave that sum's delta function a Gaussian's standard deviation of 1.1 meV, which is four spacings of the lower half of the modes. The modes have Bose–Einstein statistics, and the structure is frozen at every temperature. Anharmonicity, the long free paths of sound waves, any electrons' heat and a film's interfaces are left out.", "known_error": "It usually reads low, and it failed its check on films. For about 55 bulk oxide glasses at room temperature, it gave a median 0.8 of the measured value, and 0.65 to 1.1 for eight in ten. About a quarter of those were measured as diffusivities, which we multiplied by our own heat capacities. For 19 oxide and nitride films the median was 0.8 too, but that range was 0.5 to 1.6, and it predicted the changes between one laboratory's films no better than assuming none. In–Zn and In–Ga–Zn oxides read 0.45 to 0.75, and no oxide of Hf or Zr could be checked. Other temperatures are nearly unchecked, and the cold values can be much lower still, as Si₃N₄'s was at 100 K.", "at_300_k_w_per_m_k": 0.733, "along_x_y_and_z_at_300_k_w_per_m_k": [0.766, 0.737, 0.696], "by_temperature_w_per_m_k": {"100 K": 0.36, "150 K": 0.492, "200 K": 0.596, "250 K": 0.674, "300 K": 0.733, "400 K": 0.81, "500 K": 0.854, "600 K": 0.881}}, "dielectric_response": {"method": "Perturbation theory in r²SCAN+rVV10 by our DFT code, on a shifted 2×2×2 mesh, with the ions' part from the harmonic modes at Γ. One soft mode can dominate that part in a cell.", "known_error": "These weren't themselves checked against measurements. In 356 oxide cells both constants were a median 2% above those of a method in VASP, whose static constant erred by about 25% against measured oxides. That one was 1.6 to 1.8 times too high for five of nine films with much La or Zr, and only 0.4 to 0.6 of the four highest measured constants, those of Nb₂O₅, SrTa₂O₆, LaLuO₃ and a bismuth borate.", "electronic_dielectric_constant": 4.27, "static_dielectric_constant": 18.1, "mean_born_charges_e": {"Hf": 5.08, "O": -2.47, "Ta": 5.86}}, "run_times": ["r²SCAN+rVV10 relaxation, perturbation theory with a field and Allen–Feldman sums in our DFT code (98 atoms): 702 s on 16 vCPUs (AMD EPYC)."]}